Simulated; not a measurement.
{"formula": "HgTe", "space_group": "Fm-3m", "property": "plasma frequency and Fermi velocity", "method": {"name": "r²SCAN+rVV10", "program": "The DFT code and BoltzTraP2 26.3.1", "known_error": "In our tests on 28 metals, its plasma frequencies missed the measured ones by 13% in the median and were mostly too high, most of all in the magnets Fe and FeSn, at 1.7 and 2.6 times the measured."}, "notes": ["BoltzTraP2 interpolated the bands from 120 irreducible k-points. The sums over the Fermi surface are at 300 K, without spin–orbit coupling. The plasma frequency is Drude's, unscreened. All electrons are taken to have one mean free path λ, which isn't calculated. Correlations that make electrons heavier are left out.", "The remaining notes are on the crystal's structure and ground state.", "A real form can lie above another if it is made at high pressure or temperature. DFT can also misrank two forms, as r²SCAN puts rutile above anatase, and hcp Co above bcc."], "caution": "The crystal's structure or ground state is in some doubt; see the notes after the results.", "structure": {"cell": {"a": 6.045}, "sites": [["Hg", "4a", 0, 0, 0], ["Te", "4b", 0.5, 0.5, 0.5]], "relaxed_in": "r²SCAN+rVV10", "starting_structure": "a calculated one from the Materials Project"}, "values": {"plasma_frequency_eV": 6.45, "rms_fermi_velocity_1e5_m_per_s": 8.78, "resistivity_times_mean_free_path_1e-16_ohm_m2": 11.2}, "ground_state": {"method": "r²SCAN+rVV10", "program": "dft", "energy_above_hull_meV_per_atom": 94, "magnetic_order": "none"}, "notes_on_the_results": {"notes": ["The remaining notes are on the crystal's structure and ground state.", "The crystal's relaxation moved far from the starting structure.", "The crystal's relaxation began in space group Cmcm with 4 atoms in the primitive cell, and ended within 0.03 Å of the higher symmetry of space group Fm-3m.", "The crystal lies 94 meV per atom above another structure of this formula, a measured one (COD 1537778) in space group F-43m."]}, "run_times": {"this_property": ["r²SCAN+rVV10 single point with band energies, 3 runs (2 atoms, 9×9×9 k-mesh): from 4 s (bands at 56 k-points) to 6 s (bands at 320 k-points) on 4 vCPUs (AMD EPYC), summing to 14 s.", "BoltzTraP2, band interpolation and Boltzmann transport, 2 runs (2 atoms, 3 bands): 7 s (56 irreducible k-points) and 7 s (120 irreducible k-points) on 4 vCPUs (AMD EPYC).", "Together these used 1.9 vCPU-minutes."]}}